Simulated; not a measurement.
{"formula": "RbCaBi", "space_group": "P4/nmm", "property": "electric field gradients and quadrupole couplings", "method": {"name": "r²SCAN+rVV10", "program": "dft", "known_error": "In our tests on 74 crystals, 83 quadrupole couplings of various elements lay typically 10% from the measured ones, and within 25% four times in five, though small ones can be far off."}, "notes": ["The gradients are for atoms at rest. Vzz is the tensor's principal value of largest size. A coupling is the size of eQVzz/h, for the isotope's tabulated quadrupole moment Q (Stone, IAEA, INDC(NDS)-0833, 2021, and for Bi arXiv:2503.19488). The gradients are calculated with harder PAW data than usual, which can change the gradients at elements other than Bi by about a tenth.", "Spin–orbit coupling is left out, which can move the gradients at and beside Bi. In our tests it moved some heavy elements' by next to nothing, and Bi's in Bi₂Se₃ by over half.", "The remaining notes are on the crystal's structure and ground state.", "Without spin–orbit coupling, the gap in r²SCAN+rVV10 of a compound of Pb, Bi or Po can be far wider than the real one, as it is in PbTe and Bi₂Te₃.", "With spin–orbit coupling a gap in r²SCAN+rVV10 is usually too narrow, so it needn't be nearer the real one than the gap without."], "structure": {"origin_choice": 2, "cell": {"a": 5.421, "c": 8.583}, "sites": [["Rb", "2c", 0.25, 0.25, 0.3636], ["Ca", "2a", 0.75, 0.25, 0], ["Bi", "2c", 0.25, 0.25, 0.7991]], "relaxed_in": "r²SCAN+rVV10", "starting_structure": "a calculated one, made by putting other elements into a structure from the Materials Project or the Crystallography Open Database and relaxing it with the learned potential PET-OMat"}, "values": {"sites": {"Rb": {"Vzz_1e21_V_per_m2": -0.23, "asymmetry": 0.0, "isotope": "87Rb", "quadrupole_coupling_size_MHz": 0.757, "highest_NQR_line_MHz": 0.379}, "Ca": {"Vzz_1e21_V_per_m2": 1.4, "asymmetry": 0.0, "isotope": "43Ca", "quadrupole_coupling_size_MHz": 1.39, "highest_NQR_line_MHz": 0.297}, "Bi": {"Vzz_1e21_V_per_m2": 9.52, "asymmetry": 0.0, "Vzz_axis": "along c", "isotope": "209Bi", "quadrupole_coupling_size_MHz": 97.1, "highest_NQR_line_MHz": 16.2}}}, "ground_state": {"method": "r²SCAN+rVV10", "program": "dft", "energy_above_hull_meV_per_atom": 0, "magnetic_order": "none"}, "notes_on_the_results": {"notes": ["By Löwdin's projections, Bi's p orbital along the axis of Vzz holds 1.47 electrons, and the two across it 1.50 each on average. These counts move charge from anions to cations, so they compare only between sites with like neighbours, and to about 0.03 electron. In our tests an imbalance of under 0.2 electron followed the gradient poorly."]}, "run_times": {"this_property": ["r²SCAN+rVV10 single point with electric field gradients (6 atoms, 150 k-points, 800 eV cutoff): 30 s on 4 vCPUs (Intel Xeon).", "r²SCAN+rVV10 single point (6 atoms, 150 k-points): 19 s on 4 vCPUs (Intel Xeon).", "Together these used 3.3 vCPU-minutes."]}}